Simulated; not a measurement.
{"formula": "Pt2MnIn", "space_group": "I4/mmm", "property": "magnetic ground state among collinear orders", "method": {"name": "r²SCAN", "program": "dft", "known_error": "On metals of V to Ni other than oxides and halides in our tests, it told rightly whether a magnet has a net moment or is an antiferromagnet in 82 of 96, made strong magnets' net moments 14% too large on average, and gave moments to 13 of 22 that have no magnetic order. Its competing phases and elements may have used any of our builds. Put on one zero, their energies agreed within 0.13 meV per atom in nine of ten, but about one magnetic run in fifty ended in another state."}, "notes": ["The moments are spins alone, and a site's is that within a sphere whose radius is about 0.4 of its atom's shortest bond.", "The values with spin–orbit coupling rest on a further run, with no atom moved and the spins started along c. All the others leave it out.", "Moments that are too large can reverse the polarisation's sign, as they do in iron.", "In our tests r²SCAN made most magnetic metals' net moments too large, a few by over half. A weak moment can be several times too large, and even a large one may not be real."], "caution": "Some of these results are doubtful; see the notes after them.", "structure": {"cell": {"a": 4.126, "c": 7.572}, "sites": [["Pt", "4d", 0, 0.5, 0.25], ["Mn", "2a", 0, 0, 0], ["In", "2b", 0, 0, 0.5]], "relaxed_in": "r²SCAN", "starting_structure": "a calculated one from the Alexandria database"}, "values": {"magnetic_order": "ferromagnetic", "kind_of_order_is_decided_in_this_method": true, "net_moment_μB_per_formula_unit": 4.42, "magnetisation_T": 0.8, "site_moments_μB": {"Pt": 0.17, "Mn": 4.12}, "spin_polarisation_at_fermi_level_percent": -23, "with_spin_orbit": {"sizes_of_spin_moments_μB": {"Pt": 0.16, "Mn": 4.11}, "net_spin_moment_μB_per_formula_unit": 4.41}, "without_it_on_the_same_k_points": {"sizes_of_spin_moments_μB": {"Pt": 0.17, "Mn": 4.12}, "net_spin_moment_μB_per_formula_unit": 4.42}, "list_of_orders": [{"order": "parallel spins", "energy_meV_per_magnetic_atom": 0}, {"order": "spins opposed in 1/4 of the Mn–Mn pairs at 4.13 Å and 1/4 at 4.78 Å", "energy_meV_per_magnetic_atom": 31}, {"order": "spins opposed in all of the Mn–Mn pairs at 4.13 Å and half at 4.78 Å", "energy_meV_per_magnetic_atom": 49}, {"order": "spins opposed in half of the Mn–Mn pairs at 4.13 Å and half at 4.78 Å", "energy_meV_per_magnetic_atom": 57}]}, "ground_state": {"method": "r²SCAN", "program": "dft", "energy_above_hull_meV_per_atom": 58}, "notes_on_the_results": {"notes": ["By their coarse meshes of k-points, the list's energies can be several meV off.", "The polarisation is averaged over about 0.1 eV, and is negative since it favours the minority spin.", "This is the lowest state found from five collinear starts. The list's distances and energies, per Mn, are from rougher runs with fewer k-points, on the structure relaxed from parallel spins. With the two compared states relaxed and with the full k-points, the best other state of short period (spins opposed in all of the pairs at 4.13 Å and half at 4.78 Å) lies 45 meV per Mn higher. An order that turns over less often, as with two layers up and two down, or unevenly, as with one spin in four, lies closer to parallel spins, at +31 meV per Mn in the rougher runs, but isn't counted as the best other state. The list leaves out further states, from +87 up."]}}